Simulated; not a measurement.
{"formula": "C22H22CuN8O4", "space_group": "P-1", "property": "magnetic ordering temperature, exchange couplings and magnons", "method": {"name": "r²SCAN+rVV10 fit to collinear orders' energies, with a classical Monte Carlo", "program": "The DFT code and UppASD 6.0.2", "known_error": "Our tests had too few crystals with such spins to give its error."}, "notes": ["These values belong to the calculated collinear order, which may well not be the real one, and another order would have others.", "The couplings are from the energies of collinear orders, with the relaxed crystal held. 12 runs were made, in cells of up to 114 atoms. The k-meshes have 10 to 12 points.", "This fit gave KCuF₃ five times its measured temperature, so with spins on Cu its temperatures may be far too high.", "The model leaves out anisotropy, which can hold a collinear order against a small gain.", "The Curie–Weiss temperature is much rougher than an ordering temperature, and can have the wrong sign where couplings compete.", "A coupling's neighbours are the number of such pairs that an atom of its first site has, on average.", "With the same couplings, quantum spins S would have mean-field and Curie–Weiss temperatures (S + 1)/S times as large as these classical ones.", "The remaining notes are on the crystal's structure and ground state.", "Without a U, the gap in r²SCAN+rVV10 of a compound with moments on an open d shell can be several times too narrow.", "r²SCAN+rVV10 can choose the wrong magnetic order, or give one to a crystal that really has none."], "caution": "Some of these results are doubtful; see the notes after them.", "values": {"curie_temperature_K": null, "mean_field_temperature_K": 0.23, "curie_weiss_temperature_K": 0.23, "model_keeps_the_order": false, "magnon_bandwidth_meV": null, "mean_spins_with_what_they_induce_μB": {"Cu": 1.0}, "chief_couplings": [{"pair": "Cu–Cu", "distance_Å": 4.88, "neighbours": 2, "J_meV": 0.03}, {"pair": "Cu–Cu", "distance_Å": 10.88, "neighbours": 2, "J_meV": 0.0}]}, "structure": {"cell": {"a": 4.876, "b": 10.882, "c": 11.55, "alpha": 113.38, "beta": 102.51, "gamma": 89.67}, "sites": [["Cu", "1a", 0, 0, 0], ["C", "2i", 0.0595, 0.3452, 0.805], ["C", "2i", 0.1109, 0.2706, 0.6829], ["C", "2i", 0.1916, 0.9158, 0.3486], ["C", "2i", 0.192, 0.4737, 0.8769], ["C", "2i", 0.3042, 0.9205, 0.7886], ["C", "2i", 0.2922, 0.3271, 0.6342], ["C", "2i", 0.3765, 0.5297, 0.8303], ["C", "2i", 0.3605, 0.8176, 0.6657], ["C", "2i", 0.4075, 0.1395, 0.936], ["C", "2i", 0.425, 0.4546, 0.7072], ["C", "2i", 0.4851, 0.3372, 0.0921], ["O", "2i", -0.0027, 0.1443, 0.6055], ["O", "2i", 0.4289, 0.7418, 0.0168], ["N", "2i", 0.1261, 0.8907, 0.8457], ["N", "2i", 0.2323, 0.1504, 0.0123], ["N", "2i", 0.2829, 0.2769, 0.1121], ["N", "2i", 0.449, 0.0411, 0.831], ["H", "2i", 0.0813, 0.6965, 0.1564], ["H", "2i", 0.0887, 0.9205, 0.257], ["H", "2i", 0.041, 0.7938, 0.8017], ["H", "2i", 0.1562, 0.5323, 0.9719], ["H", "2i", 0.2524, 1.0167, 0.4235], ["H", "2i", 0.2669, 0.7176, 0.6428], ["H", "2i", 0.3771, 0.86, 0.3355], ["H", "2i", 0.2742, 0.8472, 0.5859], ["H", "2i", 0.3276, 0.2678, 0.539], ["H", "2i", 0.4119, 0.1845, 0.3241], ["H", "2i", 0.4312, 0.5028, 0.3295]], "relaxed_in": "r²SCAN+rVV10", "starting_structure": "a measured one from the Crystallography Open Database"}, "ground_state": {"method": "r²SCAN+rVV10", "program": "dft", "energy_above_hull_meV_per_atom": 243, "magnetic_order": "ferromagnetic", "kind_of_order_is_decided_in_this_method": false}, "notes_on_the_results": {"notes": ["They are fitted to E = −Σ J e·e over pairs of unit vectors, so a positive J favours parallel spins. There are 3 couplings, out to 11.5 Å, which take in those of longer bonds. Of the couplings, 1 is too small to tell from none, and taken as none. The fit misses the energies by 0.00 meV per spin, where those energies span 0.06 meV per spin.", "All of one atom's couplings add up to: Cu +0.06 meV.", "Cooled in UppASD, the model ends in a spiral or canted state, under 0.01 meV per spin below this order. That gain is 0.7% of the cooled state's energy. In that state the Cu–Cu pairs at 10.88 Å that are parallel in this order have a mean cosine of −1.00.", "In a classical Monte Carlo (UppASD) the cooled state orders at 0.01 K, against 0.23 K in mean field. Since that state isn't the collinear order that was calculated, only the mean-field figure, which is nearly the same for both, is given as a value. Its couplings of over a twentieth of the strongest join the spins only into chains. The Monte Carlo's figure then rests on what little holds the order together, and on the shape of the sample that was simulated, so it isn't given as a value. Whether and where the real crystal orders would also depend on quantum fluctuations and on the anisotropy, which is left out.", "The remaining notes are on the crystal's structure and ground state.", "Its volume ends 6% smaller than in the measured structure from which it began. The calculation leaves out thermal and zero-point expansion.", "The magnetic order is undecided, since the lowest states are too close to rank with confidence."]}, "run_times": {"this_property": ["r²SCAN+rVV10 single point, 12 runs (114 atoms, spin-polarised): from 19 s (12 k-points) to 49 s (10 k-points) on 16 vCPUs, summing to 6.7 min.", "UppASD, classical Heisenberg Monte Carlo temperature scan with the model's ground state (1 spin and 2 couplings per cell, supercells of some thousands of spins): 24 s on 16 vCPUs (AMD EPYC).", "Together these used 1.9 vCPU-hours."]}}